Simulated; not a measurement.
{"formula": "Pd2AuF6", "space_group": "C2/m", "property": "Bader charges", "method": {"name": "r²SCAN+rVV10, with Bader's analysis of the density", "program": "our DFT code", "known_error": "In our tests on over 100 crystals, our DFT code's and VASP's mean charges of an element differed by 0.01 e in the median, and by about 0.3 e at most, in perchlorates, where our DFT code's match a calculation with all the electrons."}, "notes": ["A Bader charge is not an oxidation state: in a salt it's usually smaller, and in an alloy it also counts how the atoms share the space.", "Our own script averages the atoms' charges, and gives any maximum of the density on a bond between two like atoms of a non-metal or metalloid to those atoms.", "The values leave out spin–orbit coupling.", "The remaining notes are on the crystal's structure and ground state.", "Without a U, the gap in r²SCAN+rVV10 of a compound with moments on an open d shell can be several times too narrow.", "r²SCAN+rVV10 can choose the wrong magnetic order, or give one to a crystal that really has none."], "structure": {"cell": {"a": 12.371, "b": 6.84, "c": 3.285, "beta": 97.75}, "sites": [["Pd", "4e", 0.25, 0.25, 0], ["Au", "2c", 0, 0, 0.5], ["F", "4i", 0.2397, 0, 0.3027], ["F", "8j", 0.0939, 0.2313, 0.7862]], "relaxed_in": "r²SCAN+rVV10", "starting_structure": "a calculated one from the Alexandria database"}, "values": {"mean_charges_e": {"Pd": 1.17, "Au": 1.18, "F": -0.59}, "mean_basin_volumes_Å3": {"Pd": 16.1, "Au": 18.1, "F": 13.1}}, "ground_state": {"method": "r²SCAN+rVV10", "program": "our DFT code", "energy_above_hull_meV_per_atom": 150, "magnetic_order": "antiferromagnetic"}, "notes_on_the_results": {"notes": ["The basins leave out 6% of the cell, where the density is under 0.001 electrons per bohr³."]}, "run_times": {"this_property": ["Our DFT code, r²SCAN+rVV10 single point with Bader charges (18 atoms, 162 k-points, spin-polarised): 38 s on 16 vCPUs (AMD EPYC)."]}}